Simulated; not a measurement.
{"formula": "Na6NiF8", "space_group": "Fm-3m", "property": "effective masses", "method": {"name": "r²SCAN+U without spin–orbit coupling or phonons, as the bare bands' conductivity masses, averaged over each edge's carriers at 300 K", "program": "The DFT code and BoltzTraP2 26.3.1"}, "notes": ["The distance to the next band is the least at one k-point, among the states within 0.1 eV of the edge.", "A density-of-states mass is that of one band with both spins which would hold as many carriers.", "The moments are held in their order, which a real crystal may have lost at 300 K. Another order, even of nearly the same energy, can halve or double a heavy mass.", "These masses can depend strongly on the U, and with the same U two codes differed by a quarter in one of our tests. Real carriers in such a crystal may hop as small polarons, which are left out.", "The remaining notes are on the crystal's structure and ground state.", "In our tests on five chlorides and bromides, the gap in r²SCAN with a U was up to 1.5 eV too narrow. We have tested no fluoride, whose gap may be several eV too narrow.", "r²SCAN+U can choose the wrong magnetic order, or give one to a crystal that really has none."], "caution": "Some of these results are doubtful; see the notes after them.", "structure": {"cell": {"a": 9.143}, "sites": [["Na", "24d", 0, 0.25, 0.25], ["Ni", "4a", 0, 0, 0], ["F", "8c", 0.25, 0.25, 0.25], ["F", "24e", 0.2207, 0, 0]], "relaxed_in": "r²SCAN+U (U = 2.4 eV on Ni)", "starting_structure": "a calculated one, made by putting other elements into a structure from the Materials Project or the Crystallography Open Database and relaxing it with the learned potential PET-OMat"}, "values": {"electron_mass_mₑ": 6.3, "electron_density_of_states_mass_mₑ": 6.0, "effective_density_of_conduction_states_at_300_K_per_cm3": 3.7e+20, "conduction_bottom_at": "X", "distance_to_the_next_conduction_band_of_its_spin_eV": 0.07, "distance_to_the_conduction_bottom_of_the_other_spin_eV": 0.27, "hole_mass_mₑ": 27, "hole_density_of_states_mass_mₑ": 33, "effective_density_of_valence_states_at_300_K_per_cm3": 4.7e+21, "valence_top_at": "X", "distance_to_the_next_valence_band_of_its_spin_eV": 0.0, "distance_to_the_valence_top_of_the_other_spin_eV": 0.01}, "ground_state": {"method": "r²SCAN+U", "program": "dft", "energy_above_hull_meV_per_atom": 0, "magnetic_order": "ferromagnetic", "kind_of_order_is_decided_in_this_method": false}, "notes_on_the_results": {"notes": ["The remaining notes are on the crystal's structure and ground state.", "The magnetic order is undecided, since the lowest states are too close to rank with confidence.", "The gap depends on the order: in r²SCAN+U and on the same k-points, another state, with opposed spins and no net moment, has a gap that is 0.05 eV wider."], "on_the_method": {"known_error": "We have no test on magnets or on bands as narrow as its electrons' and holes', whose masses depend strongly on the functional and the U, and whose real carriers often hop as small polarons."}}, "run_times": {"this_property": ["r²SCAN+U single point with band energies (15 atoms, 6×6×6 k-mesh, bands at 20 k-points, spin-polarised): 21 s on 4 vCPUs (Intel Xeon).", "r²SCAN+U single point with band energies, 3 runs (15 atoms, 6×6×6 k-mesh, spin-polarised): from 14 s (bands at 106 k-points) to 62 s (bands at 320 k-points) on 16 vCPUs (Intel Xeon), summing to 2.1 min.", "BoltzTraP2, band interpolation and Boltzmann transport (15 atoms, 9 bands, 94 irreducible k-points): 6 s on 4 vCPUs (AMD EPYC).", "Together these used 35 vCPU-minutes."]}}